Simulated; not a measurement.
{"formula": "C22H36MnN6O12", "space_group": "P-1", "property": "magnetic ground state among collinear orders", "method": {"name": "r²SCAN+rVV10", "program": "dft", "known_error": "On insulators without a U in our tests, it told rightly whether a magnet has a net moment or is an antiferromagnet in 124 of 135, missed measured ordered moments by 0.4 μB on average, and gave an order to 9 of 22 that really have none. Its competing phases and elements may have used any of our builds. Put on one zero, their energies agreed within 0.13 meV per atom in nine of ten, but about one magnetic run in fifty ended in another state."}, "notes": ["The moments are spins alone, and a site's is that within a sphere whose radius is about 0.4 of its atom's shortest bond.", "Without a U, the gap in r²SCAN+rVV10 of a compound with moments on an open d shell can be several times too narrow."], "caution": "Some of these results are doubtful; see the notes after them.", "values": {"magnetic_order": "ferromagnetic", "kind_of_order_is_decided_in_this_method": false, "net_moment_μB_per_formula_unit": 5.0, "magnetisation_T": 0.089, "site_moments_μB": {"Mn": 4.23}}, "structure": {"cell": {"a": 7.107, "b": 9.348, "c": 10.967, "alpha": 75.06, "beta": 84.69, "gamma": 68.15}, "sites": [["N", "2i", 0.1483, 0.7436, 0.0454], ["N", "2i", 0.3137, 0.486, 0.1025], ["N", "2i", 0.3805, 0.0186, 0.6282], ["H", "2i", 0.0135, 0.6468, 0.3359], ["H", "2i", 0.0636, 0.0955, 0.6286], ["H", "2i", 0.0996, 0.5657, 0.5609], ["H", "2i", 0.0721, 0.5941, 0.7751], ["H", "2i", 0.178, 0.1089, 0.4764], ["H", "2i", 0.2104, 0.7075, 0.4925], ["H", "2i", 0.1913, 0.9205, 0.5761], ["H", "2i", 0.1971, 0.4553, 0.364], ["H", "2i", 0.2778, 0.7629, 0.2536], ["H", "2i", 0.3183, 0.1025, 0.9334], ["H", "2i", 0.3231, 0.24, 0.6678], ["H", "2i", 0.3603, 0.5039, 0.5293], ["H", "2i", 0.4037, 0.9161, 0.9531], ["H", "2i", 0.4066, 0.3774, 0.1595], ["H", "2i", 0.3806, 0.1133, 0.2519], ["H", "2i", 0.4265, 0.2203, 0.5155], ["H", "2i", 0.466, 0.5698, 0.2831], ["H", "2i", 0.4184, 0.8773, 0.3477], ["Mn", "1a", 0, 0, 0], ["C", "2i", 0.0146, 0.7822, 0.8383], ["C", "2i", 0.1324, 0.6773, 0.9508], ["C", "2i", 0.172, 0.5785, 0.3631], ["C", "2i", 0.1922, 0.0374, 0.5735], ["C", "2i", 0.2128, 0.5897, 0.4933], ["C", "2i", 0.2356, 0.5147, 0.9859], ["C", "2i", 0.259, 0.6251, 0.1358], ["C", "2i", 0.2622, 0.3876, 0.9217], ["C", "2i", 0.3057, 0.638, 0.2603], ["C", "2i", 0.4295, 0.1591, 0.615], ["C", "2i", 0.4862, 0.8832, 0.7074], ["O", "2i", -0.0083, 0.7194, 0.7505], ["O", "2i", 0.0633, 0.0729, 0.1696], ["O", "2i", 0.1795, 0.4291, 0.8144], ["O", "2i", 0.2882, 0.0122, 0.9201], ["O", "2i", 0.3622, 0.2472, 0.9782], ["O", "2i", 0.4442, 0.7612, 0.733]], "relaxed_in": "r²SCAN+rVV10", "starting_structure": "a measured one from the Crystallography Open Database"}, "ground_state": {"method": "r²SCAN+rVV10", "program": "dft", "energy_above_hull_meV_per_atom": 125}, "notes_on_the_results": {"notes": ["Its volume ends 8% smaller than in the measured structure from which it began. The calculation leaves out thermal and zero-point expansion.", "The magnetic order is undecided, since the lowest states are too close to rank with confidence. One of them has opposed spins and no net moment, and the values are for another. The spins lie 7.1 Å or more apart and hardly couple, so they would be paramagnetic at all but the lowest temperatures.", "This is the lowest state found from eight collinear starts. With the full k-points, and relaxed only where that promised a gain, the best other state, in which the share of Mn–Mn pairs that are opposed is all at 7.11 Å, all at 9.35 Å and all at 10.97 Å, lies within 0.1 meV per Mn of it.", "Holding a net 1 μB per Mn in place of 5 costs 1.8 eV with no atom moved, so that wasn't relaxed. Holding a net 3 μB per Mn in place of 5 costs 1.6 eV with no atom moved, so that wasn't relaxed."]}}